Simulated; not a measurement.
{"material": "amorphous Si₀.₉Hf₀.₁O₂ on 3C-SiC", "family": "amorphous insulators on silicon, germanium and other cubic channels", "design": {"channel": "3C-SiC", "host": "Si", "guest": "Hf", "share": 0.1, "nitrogen": 0}, "what": "one periodic stack of amorphous Si₀.₉Hf₀.₁O₂ and 3C-SiC(001), with two interfaces", "formula": "Hf3C60O80Si97", "method": "A stack is periodic, with two abrupt interfaces on 3C-SiC(001), and has no native oxide, interlayer, hydrogen or fixed charge. Both of the channel's faces end in Si. The insulator has just enough extra anions to take the electrons of the faces' cut bonds. The insulator was melted and quenched between the faces by the learned potential PET-MAD, with every mass set to 25 u, under restraints that keep the channel whole, its back bonds free of anions, the anions apart and the film unpolarised. Then r²SCAN relaxed it for up to about eight steps at one k-point, with the channel's inner planes held, and lined up the two sides by the potentials at their atoms. The insulator's edges are medians over 6 cells of the glass alone, which PET-MAD quenched and r²SCAN relaxed. They are from PBE0 with 1/ε∞ of exact exchange, in one snapshot of PET-MAD's zero-point and 300 K vibrations. The channel's edges are HSE06's at r²SCAN's lattice, with the valence edge raised as spin–orbit coupling raises r²SCAN's. The code is our DFT code, but for the channel's lattice and spin–orbit shift and the glass's ε∞, which are VASP's.", "check_against_measurements": {"summary": "This method failed its check, against internal photoemission from one group on 12 channels and photoemission from seven groups on silicon. Between channels, a change in the insulator's conduction edge over the channel's valence edge was 0.68 eV off (root mean square), where 0.5 was allowed and predicting no change gives 0.70. A change of insulator was 0.69 eV off for electrons, against 0.64, and 0.87 for holes, against 0.92. Without silica, both were about twice as far off as predicting no change. Against internal photoemission, the conduction edges of insulators other than silica lay 0.5 eV too low on silicon, on average, and 0.5 eV too high on germanium. Barriers for holes were 0.7 eV too high on average, and Al₂O₃'s and HfO₂'s on silicon 0.9 to 2.3 eV too high. Nine of the alloy channels weren't compared, SiGe among them. The channel's gap, which the barrier for electrons subtracts, is unchecked, as are the density, the permittivity and the bonds.", "properties": {}}, "caveats": ["The potential feels no long-range field, and it sets where the ions near the interface end up, and so the interface's dipole. Melting eight pairs again in r²SCAN moved their mean barriers by up to 0.7 eV, and the standard errors leave that out.", "A stack has a gap if r²SCAN gives it over 0.3 eV at its one k-point. The others are averaged in, and the mean is unsound if they are the majority.", "By our own rule, a cell is partly crystallised if its cations' strongest Bragg peak is over half a perfect crystal's. Glassy ones have 0.15 to 0.4 of it, and some lie between.", "The hybrid's gaps of these glasses can miss those of real films by about 2 eV either way. Silica's is 9.9 eV against a measured 8.9 (Afanas'ev and Stesmans, 2000)."], "against_photoemission": "This very pair wasn't compared. In the check's SiO₂ on 3C-SiC, the insulator's conduction edge over the channel's valence edge is within 0.1 eV of one group's measured value, and the barrier for holes is 1.09 eV above what follows from that group's gap of the insulator. This design may miss by another amount.", "this_stack": {"electron_barrier_ev": 1.925, "hole_barrier_ev": 4.987, "r2scan_gap_at_one_k_point_ev": 2.091}, "mean_of_all_stacks": {"electron_barrier_ev": 3.286, "hole_barrier_ev": 3.625, "percent_with_a_gap": 100.0}, "partly_crystallised": false, "strongest_bragg_peak_of_the_cations": 0.369, "mean_atom_of_the_channel_faces": {"bonds_to_insulator_anions": 2.0, "bonds_to_insulator_cations": 0.0, "bonds_along_the_face": 0.0, "share_with_under_four_bonds": 0.0}, "largest_force_left_ev_angstrom": 0.226, "quench_ps": 13.8, "structure_from_learned_potential": {"lattice_angstrom": [[8.708, 4.354, 0.0], [-4.354, 8.708, 0.0], [0.0, 0.0, 31.579]], "sites_fractional": [["Si", 0.9958, 0.0006, 0.4118], ["Si", 0.2963, 0.0785, 0.4204], ["Si", 0.2245, 0.4214, 0.421], ["Si", 0.5123, 0.5085, 0.4122], ["Si", 0.3809, 0.8158, 0.4189], ["Si", 0.7085, 0.9017, 0.41], ["Si", 0.5869, 0.1996, 0.4084], ["Si", 0.8672, 0.2872, 0.4165], ["Si", 0.8011, 0.6017, 0.4119], ["Si", 0.0946, 0.6977, 0.4114], ["C", 0.2487, 0.2517, 0.3866], ["C", 0.3456, 0.9509, 0.3779], ["C", 0.4505, 0.6595, 0.3816], ["C", 0.5483, 0.3546, 0.3774], ["C", 0.6469, 0.049, 0.3769], ["C", 0.7516, 0.7496, 0.3776], ["C", 0.8489, 0.4451, 0.3809], ["C", 0.9423, 0.1528, 0.3801], ["C", 0.0485, 0.8504, 0.3782], ["C", 0.1519, 0.5468, 0.3799], ["Si", 0.1, 0.2037, 0.348], ["Si", 0.199, 0.9003, 0.3442], ["Si", 0.3018, 0.6022, 0.3458], ["Si", 0.3942, 0.3005, 0.3461], ["Si", 0.4955, 0.9979, 0.3441], ["Si", 0.5976, 0.7025, 0.3451], ["Si", 0.7001, 0.3999, 0.3441], ["Si", 0.7982, 0.1004, 0.3438], ["Si", 0.9009, 0.7998, 0.3438], ["Si", 0.0017, 0.4954, 0.3459], ["C", 0.15, 0.05, 0.3102], ["C", 0.45, 0.15, 0.3102], ["C", 0.35, 0.45, 0.3102], ["C", 0.65, 0.55, 0.3102], ["C", 0.55, 0.85, 0.3102], ["C", 0.85, 0.95, 0.3102], ["C", 0.75, 0.25, 0.3102], ["C", 0.05, 0.35, 0.3102], ["C", 0.95, 0.65, 0.3102], ["C", 0.25, 0.75, 0.3102], ["Si", 0.0, 0.0, 0.2758], ["Si", 0.3, 0.1, 0.2758], ["Si", 0.2, 0.4, 0.2758], ["Si", 0.5, 0.5, 0.2758], ["Si", 0.4, 0.8, 0.2758], ["Si", 0.7, 0.9, 0.2758], ["Si", 0.6, 0.2, 0.2758], ["Si", 0.9, 0.3, 0.2758], ["Si", 0.8, 0.6, 0.2758], ["Si", 0.1, 0.7, 0.2758], ["C", 0.25, 0.25, 0.2413], ["C", 0.35, 0.95, 0.2413], ["C", 0.45, 0.65, 0.2413], ["C", 0.55, 0.35, 0.2413], ["C", 0.65, 0.05, 0.2413], ["C", 0.75, 0.75, 0.2413], ["C", 0.85, 0.45, 0.2413], ["C", 0.95, 0.15, 0.2413], ["C", 0.05, 0.85, 0.2413], ["C", 0.15, 0.55, 0.2413], ["Si", 0.1, 0.2, 0.2068], ["Si", 0.2, 0.9, 0.2068], ["Si", 0.3, 0.6, 0.2068], ["Si", 0.4, 0.3, 0.2068], ["Si", 0.5, 1.0, 0.2068], ["Si", 0.6, 0.7, 0.2068], ["Si", 0.7, 0.4, 0.2068], ["Si", 0.8, 0.1, 0.2068], ["Si", 0.9, 0.8, 0.2068], ["Si", 1.0, 0.5, 0.2068], ["C", 0.15, 0.05, 0.1724], ["C", 0.45, 0.15, 0.1724], ["C", 0.35, 0.45, 0.1724], ["C", 0.65, 0.55, 0.1724], ["C", 0.55, 0.85, 0.1724], ["C", 0.85, 0.95, 0.1724], ["C", 0.75, 0.25, 0.1724], ["C", 0.05, 0.35, 0.1724], ["C", 0.95, 0.65, 0.1724], ["C", 0.25, 0.75, 0.1724], ["Si", 0.0, 0.0, 0.1379], ["Si", 0.3, 0.1, 0.1379], ["Si", 0.2, 0.4, 0.1379], ["Si", 0.5, 0.5, 0.1379], ["Si", 0.4, 0.8, 0.1379], ["Si", 0.7, 0.9, 0.1379], ["Si", 0.6, 0.2, 0.1379], ["Si", 0.9, 0.3, 0.1379], ["Si", 0.8, 0.6, 0.1379], ["Si", 0.1, 0.7, 0.1379], ["C", 0.25, 0.25, 0.1034], ["C", 0.35, 0.95, 0.1034], ["C", 0.45, 0.65, 0.1034], ["C", 0.55, 0.35, 0.1034], ["C", 0.65, 0.05, 0.1034], ["C", 0.75, 0.75, 0.1034], ["C", 0.85, 0.45, 0.1034], ["C", 0.95, 0.15, 0.1034], ["C", 0.05, 0.85, 0.1034], ["C", 0.15, 0.55, 0.1034], ["Si", 0.0965, 0.1961, 0.0677], ["Si", 0.1991, 0.8992, 0.0689], ["Si", 0.2999, 0.6003, 0.0705], ["Si", 0.3996, 0.3017, 0.0693], ["Si", 0.5024, 0.0045, 0.0679], ["Si", 0.5984, 0.7052, 0.0705], ["Si", 0.6984, 0.4008, 0.0694], ["Si", 0.7993, 0.1002, 0.0658], ["Si", 0.9005, 0.8002, 0.0693], ["Si", 0.0013, 0.4962, 0.0707], ["C", 0.1449, 0.0448, 0.0317], ["C", 0.4511, 0.1563, 0.0331], ["C", 0.3472, 0.4531, 0.0363], ["C", 0.6461, 0.5558, 0.0383], ["C", 0.5516, 0.8531, 0.0341], ["C", 0.8495, 0.9458, 0.0303], ["C", 0.7472, 0.2543, 0.0306], ["C", 0.0473, 0.3485, 0.0345], ["C", 0.9535, 0.6456, 0.0382], ["C", 0.2522, 0.7477, 0.0363], ["Si", 0.008, 0.961, 0.9952], ["Si", 0.2998, 0.1005, 0.0008], ["Si", 0.2015, 0.3943, 0.0022], ["Si", 0.4934, 0.5215, 0.0042], ["Si", 0.3975, 0.8065, 0.0021], ["Si", 0.7016, 0.8749, 0.9966], ["Si", 0.5852, 0.237, 0.9959], ["Si", 0.8946, 0.3274, 0.9984], ["Si", 0.7995, 0.6008, 0.0071], ["Si", 0.1064, 0.6793, 0.0044], ["O", 0.0507, 0.8502, 0.7649], ["O", 0.7691, 0.9316, 0.7185], ["Si", 0.4095, 0.1285, 0.8492], ["O", 0.0279, 0.9365, 0.8455], ["Si", 0.2866, 0.3476, 0.6203], ["O", 0.4604, 0.4803, 0.7978], ["O", 0.9401, 0.3032, 0.4622], ["O", 0.3475, 0.9433, 0.4571], ["O", 0.8833, 0.5295, 0.5083], ["O", 0.385, 0.2904, 0.8574], ["O", 0.5972, 0.1663, 0.9514], ["Si", 0.2245, 0.2119, 0.7031], ["O", 0.5054, 0.6615, 0.6846], ["O", 0.5607, 0.0926, 0.7231], ["Si", 0.6383, 0.0492, 0.9149], ["O", 0.1397, 0.4239, 0.6146], ["O", 0.7147, 0.9672, 0.5115], ["O", 0.3007, 0.3162, 0.6712], ["O", 0.6574, 0.554, 0.4373], ["Si", 0.7949, 0.4873, 0.7597], ["O", 0.4945, 0.0656, 0.8874], ["O", 0.1398, 0.4536, 0.4659], ["Si", 0.4661, 0.7873, 0.6529], ["O", 0.0725, 0.8227, 0.686], ["O", 0.0627, 0.8121, 0.9771], ["O", 0.4602, 0.1499, 0.4396], ["Si", 0.1149, 0.903, 0.5585], ["O", 0.093, 0.927, 0.6104], ["O", 0.6694, 0.4934, 0.7261], ["Si", 0.9294, 0.1463, 0.9194], ["O", 0.4403, 0.1342, 0.5301], ["Si", 0.4382, 0.0725, 0.7566], ["Si", 0.0212, 0.2946, 0.7698], ["O", 0.7705, 0.7387, 0.5576], ["Si", 0.0015, 0.3828, 0.5878], ["O", 0.7346, 0.5213, 0.8069], ["O", 0.0399, 0.1575, 0.7981], ["O", 0.9034, 0.6072, 0.7481], ["Si", 0.69, 0.8338, 0.8338], ["O", 0.1863, 0.0381, 0.539], ["Si", 0.3977, 0.4478, 0.8461], ["O", 0.5733, 0.7362, 0.8157], ["Si", 0.3826, 0.8136, 0.5679], ["O", 0.04, 0.6706, 0.8286], ["O", 0.9707, 0.0166, 0.9484], ["Si", 0.1668, 0.9225, 0.6548], ["O", 0.5671, 0.9149, 0.6605], ["O", 0.944, 0.2656, 0.954], ["O", 0.655, 0.4976, 0.5597], ["Hf", 0.8896, 0.7747, 0.7125], ["O", 0.84, 0.4716, 0.9786], ["O", 0.1878, 0.0661, 0.6792], ["O", 0.3066, 0.8289, 0.669], ["O", 0.0907, 0.4182, 0.7962], ["Si", 0.6612, 0.0167, 0.6896], ["Si", 0.003, 0.4165, 0.4938], ["O", 0.7599, 0.7294, 0.9784], ["O", 0.131, 0.0536, 0.4377], ["Si", 0.8027, 0.5758, 0.552], ["O", 0.5731, 0.8595, 0.4387], ["O", 0.9043, 0.5184, 0.5896], ["O", 0.7183, 0.2396, 0.437], ["O", 0.4462, 0.6619, 0.9779], ["O", 0.3195, 0.1812, 0.7441], ["O", 0.1527, 0.5388, 0.978], ["Si", 0.8073, 0.9005, 0.5476], ["O", 0.7936, 0.0077, 0.5881], ["O", 0.3486, 0.9521, 0.9775], ["O", 0.9466, 0.6525, 0.4352], ["Si", 0.5833, 0.5671, 0.8204], ["O", 0.3795, 0.458, 0.4398], ["O", 0.862, 0.336, 0.7623], ["O", 0.0856, 0.2754, 0.7229], ["O", 0.7804, 0.1273, 0.8988], ["Hf", 0.5219, 0.9902, 0.4922], ["O", 0.4234, 0.4182, 0.6011], ["O", 0.6474, 0.249, 0.5934], ["O", 0.7722, 0.678, 0.6729], ["Si", 0.9909, 0.8192, 0.8124], ["O", 0.6543, 0.9319, 0.9516], ["Si", 0.5908, 0.4063, 0.5978], ["O", 0.2222, 0.7733, 0.5576], ["O", 0.2363, 0.7343, 0.4366], ["O", 0.2547, 0.5301, 0.8503], ["O", 0.3701, 0.919, 0.7544], ["O", 0.6429, 0.4599, 0.6438], ["Si", 0.323, 0.0955, 0.5627], ["O", 0.4535, 0.7244, 0.6059], ["O", 0.9702, 0.8862, 0.5363], ["O", 0.2324, 0.634, 0.7708], ["Si", 0.6479, 0.5703, 0.6808], ["O", 0.0409, 0.1756, 0.8824], ["O", 0.2705, 0.2035, 0.597], ["Si", 0.0934, 0.0896, 0.8422], ["O", 0.7434, 0.1237, 0.6602], ["O", 0.257, 0.0652, 0.8433], ["Hf", 0.2289, 0.7951, 0.736], ["O", 0.4915, 0.0978, 0.8047], ["O", 0.8506, 0.9501, 0.4352], ["Si", 0.1535, 0.5624, 0.8108], ["O", 0.6836, 0.9084, 0.8758], ["O", 0.9175, 0.25, 0.607], ["O", 0.3726, 0.9641, 0.5924], ["O", 0.2502, 0.2489, 0.9775], ["O", 0.8236, 0.822, 0.8055], ["O", 0.0475, 0.3505, 0.5393], ["Si", 0.777, 0.1574, 0.6103], ["O", 0.5302, 0.5266, 0.8684], ["O", 0.4723, 0.827, 0.5266], ["O", 0.5389, 0.389, 0.9774]]}, "structure_after_r2scan": {"lattice_angstrom": [[8.708, 4.354, 0.0], [-4.354, 8.708, 0.0], [0.0, 0.0, 31.579]], "sites_fractional": [["Si", 0.0117, 0.0044, 0.4103], ["Si", 0.2981, 0.0998, 0.4123], ["Si", 0.2246, 0.421, 0.4192], ["Si", 0.5122, 0.506, 0.4113], ["Si", 0.3648, 0.8029, 0.4179], ["Si", 0.7327, 0.9026, 0.4115], ["Si", 0.5845, 0.1954, 0.4093], ["Si", 0.867, 0.2852, 0.416], ["Si", 0.7983, 0.6009, 0.4111], ["Si", 0.085, 0.697, 0.41], ["C", 0.2471, 0.2587, 0.3828], ["C", 0.3451, 0.9494, 0.3788], ["C", 0.4493, 0.6598, 0.3818], ["C", 0.5483, 0.3517, 0.3773], ["C", 0.6496, 0.0446, 0.3788], ["C", 0.7558, 0.7501, 0.3767], ["C", 0.8487, 0.4437, 0.3809], ["C", 0.9476, 0.1543, 0.3796], ["C", 0.0498, 0.851, 0.3769], ["C", 0.1495, 0.5469, 0.3797], ["Si", 0.099, 0.2056, 0.3461], ["Si", 0.1998, 0.8998, 0.3437], ["Si", 0.3005, 0.6018, 0.3455], ["Si", 0.3968, 0.3022, 0.3449], ["Si", 0.4984, 0.9955, 0.345], ["Si", 0.5993, 0.7045, 0.3454], ["Si", 0.6998, 0.3989, 0.3442], ["Si", 0.7993, 0.0999, 0.3443], ["Si", 0.9018, 0.8002, 0.343], ["Si", 0.0001, 0.495, 0.3456], ["C", 0.15, 0.05, 0.3102], ["C", 0.45, 0.15, 0.3102], ["C", 0.35, 0.45, 0.3102], ["C", 0.65, 0.55, 0.3102], ["C", 0.55, 0.85, 0.3102], ["C", 0.85, 0.95, 0.3102], ["C", 0.75, 0.25, 0.3102], ["C", 0.05, 0.35, 0.3102], ["C", 0.95, 0.65, 0.3102], ["C", 0.25, 0.75, 0.3102], ["Si", 0.0, 0.0, 0.2758], ["Si", 0.3, 0.1, 0.2758], ["Si", 0.2, 0.4, 0.2758], ["Si", 0.5, 0.5, 0.2758], ["Si", 0.4, 0.8, 0.2758], ["Si", 0.7, 0.9, 0.2758], ["Si", 0.6, 0.2, 0.2758], ["Si", 0.9, 0.3, 0.2758], ["Si", 0.8, 0.6, 0.2758], ["Si", 0.1, 0.7, 0.2758], ["C", 0.25, 0.25, 0.2413], ["C", 0.35, 0.95, 0.2413], ["C", 0.45, 0.65, 0.2413], ["C", 0.55, 0.35, 0.2413], ["C", 0.65, 0.05, 0.2413], ["C", 0.75, 0.75, 0.2413], ["C", 0.85, 0.45, 0.2413], ["C", 0.95, 0.15, 0.2413], ["C", 0.05, 0.85, 0.2413], ["C", 0.15, 0.55, 0.2413], ["Si", 0.1, 0.2, 0.2068], ["Si", 0.2, 0.9, 0.2068], ["Si", 0.3, 0.6, 0.2068], ["Si", 0.4, 0.3, 0.2068], ["Si", 0.5, 1.0, 0.2068], ["Si", 0.6, 0.7, 0.2068], ["Si", 0.7, 0.4, 0.2068], ["Si", 0.8, 0.1, 0.2068], ["Si", 0.9, 0.8, 0.2068], ["Si", 1.0, 0.5, 0.2068], ["C", 0.15, 0.05, 0.1724], ["C", 0.45, 0.15, 0.1724], ["C", 0.35, 0.45, 0.1724], ["C", 0.65, 0.55, 0.1724], ["C", 0.55, 0.85, 0.1724], ["C", 0.85, 0.95, 0.1724], ["C", 0.75, 0.25, 0.1724], ["C", 0.05, 0.35, 0.1724], ["C", 0.95, 0.65, 0.1724], ["C", 0.25, 0.75, 0.1724], ["Si", 0.0, 0.0, 0.1379], ["Si", 0.3, 0.1, 0.1379], ["Si", 0.2, 0.4, 0.1379], ["Si", 0.5, 0.5, 0.1379], ["Si", 0.4, 0.8, 0.1379], ["Si", 0.7, 0.9, 0.1379], ["Si", 0.6, 0.2, 0.1379], ["Si", 0.9, 0.3, 0.1379], ["Si", 0.8, 0.6, 0.1379], ["Si", 0.1, 0.7, 0.1379], ["C", 0.25, 0.25, 0.1034], ["C", 0.35, 0.95, 0.1034], ["C", 0.45, 0.65, 0.1034], ["C", 0.55, 0.35, 0.1034], ["C", 0.65, 0.05, 0.1034], ["C", 0.75, 0.75, 0.1034], ["C", 0.85, 0.45, 0.1034], ["C", 0.95, 0.15, 0.1034], ["C", 0.05, 0.85, 0.1034], ["C", 0.15, 0.55, 0.1034], ["Si", 0.0971, 0.1961, 0.0678], ["Si", 0.2, 0.8982, 0.0691], ["Si", 0.3001, 0.5998, 0.0705], ["Si", 0.4007, 0.3011, 0.0689], ["Si", 0.5031, 0.0038, 0.0678], ["Si", 0.5988, 0.7035, 0.0706], ["Si", 0.6993, 0.4006, 0.0692], ["Si", 0.8004, 0.1002, 0.0661], ["Si", 0.9016, 0.7985, 0.0696], ["Si", 0.0012, 0.4957, 0.0705], ["C", 0.1472, 0.0442, 0.0322], ["C", 0.4545, 0.1555, 0.0319], ["C", 0.3476, 0.4527, 0.0361], ["C", 0.6466, 0.5548, 0.0378], ["C", 0.5524, 0.8515, 0.0345], ["C", 0.8525, 0.9447, 0.0314], ["C", 0.75, 0.2546, 0.0304], ["C", 0.0481, 0.3476, 0.034], ["C", 0.9537, 0.6445, 0.0379], ["C", 0.2528, 0.7469, 0.0361], ["Si", 0.0115, 0.9595, 0.9969], ["Si", 0.3011, 0.0997, 0.0009], ["Si", 0.2024, 0.3938, 0.0021], ["Si", 0.4934, 0.5208, 0.0041], ["Si", 0.3988, 0.8055, 0.0022], ["Si", 0.7057, 0.8733, 0.9993], ["Si", 0.5909, 0.2387, 0.9954], ["Si", 0.8967, 0.3275, 0.9976], ["Si", 0.7999, 0.6001, 0.0067], ["Si", 0.1072, 0.6783, 0.0043], ["O", 0.0831, 0.8253, 0.7708], ["O", 0.8138, 0.8926, 0.723], ["Si", 0.4323, 0.111, 0.8544], ["O", 0.0538, 0.9167, 0.8501], ["Si", 0.3264, 0.3007, 0.6192], ["O", 0.491, 0.4472, 0.8058], ["O", 0.9415, 0.2932, 0.4619], ["O", 0.4066, 0.8762, 0.4615], ["O", 0.9102, 0.5126, 0.5134], ["O", 0.3953, 0.2686, 0.8652], ["O", 0.6263, 0.1822, 0.9493], ["Si", 0.2624, 0.1846, 0.7061], ["O", 0.5551, 0.6334, 0.6942], ["O", 0.6096, 0.0593, 0.7316], ["Si", 0.6612, 0.0516, 0.9181], ["O", 0.1834, 0.3785, 0.6101], ["O", 0.7552, 0.925, 0.5246], ["O", 0.3333, 0.277, 0.6703], ["O", 0.6562, 0.5504, 0.436], ["Si", 0.8315, 0.4522, 0.7666], ["O", 0.5196, 0.0454, 0.8908], ["O", 0.1454, 0.4385, 0.4655], ["Si", 0.5108, 0.7554, 0.662], ["O", 0.1175, 0.7844, 0.6925], ["O", 0.0633, 0.8112, 0.9771], ["O", 0.4451, 0.1481, 0.4358], ["Si", 0.158, 0.8532, 0.5661], ["O", 0.1429, 0.894, 0.6173], ["O", 0.7106, 0.4522, 0.7315], ["Si", 0.945, 0.1448, 0.9198], ["O", 0.4825, 0.0795, 0.53], ["Si", 0.4785, 0.0565, 0.7624], ["Si", 0.0674, 0.2719, 0.7741], ["O", 0.8043, 0.6998, 0.5712], ["Si", 0.0375, 0.3405, 0.5878], ["O", 0.7672, 0.4794, 0.8135], ["O", 0.0887, 0.1321, 0.8005], ["O", 0.9368, 0.5762, 0.7559], ["Si", 0.7216, 0.8018, 0.8404], ["O", 0.2305, 0.9798, 0.5423], ["Si", 0.4265, 0.4237, 0.8546], ["O", 0.611, 0.6972, 0.8221], ["Si", 0.4242, 0.7579, 0.5761], ["O", 0.0739, 0.6472, 0.8339], ["O", 0.9802, 0.0198, 0.9503], ["Si", 0.2098, 0.8886, 0.6623], ["O", 0.6098, 0.8862, 0.6671], ["O", 0.9474, 0.2709, 0.9518], ["O", 0.6932, 0.4574, 0.5652], ["Hf", 0.9323, 0.7358, 0.7178], ["O", 0.8404, 0.4716, 0.9779], ["O", 0.2204, 0.0317, 0.6876], ["O", 0.3535, 0.8044, 0.6781], ["O", 0.1375, 0.397, 0.7998], ["Si", 0.7058, 0.9855, 0.6967], ["Si", 0.0159, 0.394, 0.4945], ["O", 0.7595, 0.7297, 0.9783], ["O", 0.1526, 0.0521, 0.4363], ["Si", 0.8371, 0.5417, 0.5592], ["O", 0.6524, 0.8386, 0.4498], ["O", 0.9424, 0.4757, 0.5942], ["O", 0.7177, 0.2392, 0.4367], ["O", 0.4468, 0.6613, 0.9776], ["O", 0.3673, 0.1644, 0.7448], ["O", 0.1537, 0.5382, 0.9775], ["Si", 0.8483, 0.858, 0.5593], ["O", 0.8423, 0.9646, 0.6001], ["O", 0.3499, 0.9511, 0.9773], ["O", 0.9425, 0.6496, 0.4352], ["Si", 0.6183, 0.5292, 0.8279], ["O", 0.3783, 0.458, 0.4383], ["O", 0.9064, 0.3054, 0.7682], ["O", 0.1286, 0.2558, 0.7265], ["O", 0.8009, 0.1168, 0.8961], ["Hf", 0.5628, 0.9103, 0.5003], ["O", 0.4643, 0.3729, 0.6021], ["O", 0.6924, 0.2096, 0.6], ["O", 0.8193, 0.634, 0.6784], ["Si", 0.0211, 0.7949, 0.8183], ["O", 0.6617, 0.942, 0.9557], ["Si", 0.631, 0.3654, 0.603], ["O", 0.2616, 0.7209, 0.5681], ["O", 0.2193, 0.7375, 0.437], ["O", 0.2893, 0.5153, 0.8574], ["O", 0.4067, 0.9045, 0.7631], ["O", 0.6724, 0.4249, 0.6495], ["Si", 0.369, 0.0436, 0.5637], ["O", 0.4914, 0.6807, 0.6171], ["O", 0.0095, 0.8327, 0.5471], ["O", 0.2735, 0.6179, 0.778], ["Si", 0.6896, 0.5326, 0.687], ["O", 0.0636, 0.1638, 0.8836], ["O", 0.3164, 0.1539, 0.5974], ["Si", 0.1233, 0.0679, 0.8468], ["O", 0.7876, 0.0957, 0.6683], ["O", 0.2856, 0.0366, 0.8487], ["Hf", 0.2669, 0.7798, 0.7446], ["O", 0.5188, 0.0974, 0.8101], ["O", 0.8739, 0.9589, 0.4355], ["Si", 0.1915, 0.5425, 0.817], ["O", 0.7104, 0.8851, 0.8804], ["O", 0.9627, 0.209, 0.6109], ["O", 0.4226, 0.9167, 0.5949], ["O", 0.2506, 0.2478, 0.9772], ["O", 0.8547, 0.7906, 0.8115], ["O", 0.0623, 0.3123, 0.5377], ["Si", 0.8219, 0.1196, 0.6178], ["O", 0.5652, 0.4923, 0.8759], ["O", 0.5146, 0.7488, 0.535], ["O", 0.5358, 0.3881, 0.9769]]}, "definitions": "The barrier for holes is the channel's valence edge less the insulator's, and that for electrons is the insulator's conduction edge less the channel's. By our own rule, the glass's valence edge passes over one filled level for every 20 anions, which in oxides usually puts it 0.2 to 0.7 eV under the highest, and with nitrogen can put it further. Its conduction edge passes over up to as many empty levels that are spread over fewer than ten atoms.", "run_times": ["r²SCAN and HSE06 on the channel's crystal in our DFT code (8 atoms): 9 s on 16 vCPUs (AMD EPYC).", "melt, quench and vibrations of the glass with PET-MAD, 6 runs (114 atoms): 2,569 to 2,647 s each on 4 vCPUs (AMD EPYC).", "r²SCAN relaxation of the glass in our DFT code, 6 runs (114 atoms): 123 to 323 s each on 16 vCPUs (AMD EPYC, Intel Xeon).", "levels of the glass in our DFT code, once with HSE06 and twice with dielectric-dependent PBE0, 6 runs (114 atoms): 223 to 369 s each on 16 vCPUs (AMD EPYC, Intel Xeon).", "melt and quench of the insulator on the channel with PET-MAD, 10 runs (240 atoms): 1,076 to 1,495 s each on 16 vCPUs (AMD EPYC).", "r²SCAN relaxation of the stack in our DFT code, 10 runs (240 atoms): 80 to 265 s each on 16 vCPUs (AMD EPYC, Intel Xeon)."]}